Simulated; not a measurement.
{"formula": "Ag4ZrSe4", "space_group": "I-42m", "property": "electric field gradients and quadrupole couplings", "method": {"name": "r²SCAN+rVV10", "program": "dft", "known_error": "In our tests on 74 crystals, 83 quadrupole couplings of various elements lay typically 10% from the measured ones, and within 25% four times in five, though small ones can be far off."}, "notes": ["The gradients are for atoms at rest. Vzz is the tensor's principal value of largest size. A coupling is the size of eQVzz/h, for the isotope's tabulated quadrupole moment Q (Stone, IAEA, INDC(NDS)-0833, 2021). A site's number counts its element's sites in the structure's order.", "The remaining notes are on the crystal's structure and ground state.", "r²SCAN+rVV10 puts Cu's and Ag's filled d levels too high, so such a compound's gap is typically 0.6 to 1.1 eV too narrow, and can close."], "values": {"sites": {"Ag1": {"Vzz_1e21_V_per_m2": -2.9, "asymmetry": 0.05}, "Ag2": {"Vzz_1e21_V_per_m2": -1.01, "asymmetry": 0.73}, "Zr": {"Vzz_1e21_V_per_m2": 1.27, "asymmetry": 0.0, "Vzz_axis": "along c", "isotope": "91Zr", "quadrupole_coupling_size_MHz": 5.43, "highest_NQR_line_MHz": 1.63}, "Se": {"Vzz_1e21_V_per_m2": -3.59, "asymmetry": 0.05}}}, "structure": {"cell": {"a": 6.235, "c": 11.824}, "sites": [["Ag", "4c", 0, 0.5, 0], ["Ag", "4e", 0, 0, 0.2642], ["Zr", "2a", 0, 0, 0], ["Se", "8i", 0.2375, 0.2375, 0.1251]], "relaxed_in": "r²SCAN+rVV10", "starting_structure": "a calculated one from the Alexandria database"}, "ground_state": {"method": "r²SCAN+rVV10", "program": "dft", "energy_above_hull_meV_per_atom": 80, "magnetic_order": "none"}, "run_times": {"this_property": ["r²SCAN+rVV10 single point with electric field gradients (9 atoms, 200 k-points): 35 s on 4 vCPUs (AMD EPYC)."]}}